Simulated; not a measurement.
{"formula": "TiTe3O8", "space_group": "Ia-3", "property": "infrared spectrum", "method": {"name": "r²SCAN, from the harmonic vibrations at Γ and the Born charges", "program": "dft", "known_error": "In our tests of r²SCAN on 200 measured infrared and Raman lines of 41 crystals, half of the frequencies were within 1.6% and nine in ten within 7%, soft ones worst, but no intensity was compared with a measurement."}, "notes": ["By symmetry, the optical modes are 5Ag + 5Eg + 17Tg, seen in Raman spectra alone; 19Tu, seen in infrared spectra alone; and 6Au + 6Eu, seen in neither.", "Only a few kinds of bond are examined in naming a mode's motion, so it may also stretch others.", "The lines are at their harmonic, transverse frequencies. Stability away from Γ wasn't calculated. Intensities are areas, averaged over directions and for a mole of the formula as it's written. A relative one has the largest as 100, and is null where symmetry forbids the line. Only the main shares of the kinetic energy are given.", "The values leave out spin–orbit coupling.", "The remaining notes are on the crystal's structure and ground state.", "In a wide-gap oxide of Ti, V, Nb, Ta, Mo or W, the gap in r²SCAN is typically 0 to 15% below the measured edge of absorption, by our tests."], "values": {"infrared_active_lines": 19, "strongest_line_cm-1": 305, "its_intensity_km_per_mol": 7001, "total_intensity_km_per_mol": 17573, "highest_polar_longitudinal_frequency_cm-1": 804, "lines": [{"frequency_cm-1": 40, "symmetry": "Tg", "relative_intensity": null, "raman_active": true, "kinetic_energy": "Te 95%"}, {"frequency_cm-1": 55, "symmetry": "Tu", "relative_intensity": 15, "raman_active": false, "kinetic_energy": "Te 90%"}, {"frequency_cm-1": 84, "symmetry": "Tu", "relative_intensity": 0, "raman_active": false, "kinetic_energy": "Te 63%, O 21%, Ti 16%"}, {"frequency_cm-1": 88, "symmetry": "Tg", "relative_intensity": null, "raman_active": true, "kinetic_energy": "O 71%, Te 29%"}, {"frequency_cm-1": 96, "symmetry": "Au", "relative_intensity": null, "raman_active": false, "kinetic_energy": "Te 71%, O 23%"}, {"frequency_cm-1": 100, "symmetry": "Tu", "relative_intensity": 0, "raman_active": false, "kinetic_energy": "Te 50%, O 33%, Ti 16%"}, {"frequency_cm-1": 114, "symmetry": "Eu", "relative_intensity": null, "raman_active": false, "kinetic_energy": "Te 69%, O 18%"}, {"frequency_cm-1": 120, "symmetry": "Tg", "relative_intensity": null, "raman_active": true, "kinetic_energy": "Te 65%, O 35%"}, {"frequency_cm-1": 127, "symmetry": "Ag", "relative_intensity": null, "raman_active": true, "kinetic_energy": "Te 62%, O 38%"}, {"frequency_cm-1": 131, "symmetry": "Tu", "relative_intensity": 26, "raman_active": false, "kinetic_energy": "O 74%, Te 23%"}, {"frequency_cm-1": 133, "symmetry": "Tg", "relative_intensity": null, "raman_active": true, "kinetic_energy": "Te 74%, O 26%"}, {"frequency_cm-1": 153, "symmetry": "Tg", "relative_intensity": null, "raman_active": true, "kinetic_energy": "Te 69%, O 31%"}, {"frequency_cm-1": 153, "symmetry": "Tu", "relative_intensity": 3, "raman_active": false, "kinetic_energy": "O 65%, Te 29%"}, {"frequency_cm-1": 156, "symmetry": "Eg", "relative_intensity": null, "raman_active": true, "kinetic_energy": "Te 81%, O 19%"}, {"frequency_cm-1": 194, "symmetry": "Tu", "relative_intensity": 3, "raman_active": false, "kinetic_energy": "Te 70%, O 20%"}, {"frequency_cm-1": 210, "symmetry": "Tg", "relative_intensity": null, "raman_active": true, "kinetic_energy": "O 51%, Te 49%"}, {"frequency_cm-1": 213, "symmetry": "Tu", "relative_intensity": 12, "raman_active": false, "kinetic_energy": "O 70%, Te 20%"}, {"frequency_cm-1": 218, "symmetry": "Au", "relative_intensity": null, "raman_active": false, "kinetic_energy": "O 94%"}, {"frequency_cm-1": 221, "symmetry": "Eu", "relative_intensity": null, "raman_active": false, "kinetic_energy": "O 56%, Ti 30%"}, {"frequency_cm-1": 228, "symmetry": "Tg", "relative_intensity": null, "raman_active": true, "kinetic_energy": "O 56%, Te 44%"}, {"frequency_cm-1": 233, "symmetry": "Ag", "relative_intensity": null, "raman_active": true, "kinetic_energy": "O 74%, Te 26%"}, {"frequency_cm-1": 257, "symmetry": "Au", "relative_intensity": null, "raman_active": false, "kinetic_energy": "O 81%"}, {"frequency_cm-1": 266, "symmetry": "Tu", "relative_intensity": 2, "raman_active": false, "kinetic_energy": "O 67%, Ti 21%"}, {"frequency_cm-1": 274, "symmetry": "Tu", "relative_intensity": 0, "raman_active": false, "kinetic_energy": "O 77%, Ti 20%"}, {"frequency_cm-1": 277, "symmetry": "Tg", "relative_intensity": null, "raman_active": true, "kinetic_energy": "O 79%, Te 21%"}, {"frequency_cm-1": 279, "symmetry": "Tu", "relative_intensity": 7, "raman_active": false, "kinetic_energy": "O 69%, Ti 30%"}, {"frequency_cm-1": 292, "symmetry": "Eg", "relative_intensity": null, "raman_active": true, "kinetic_energy": "O 91%"}, {"frequency_cm-1": 301, "symmetry": "Tg", "relative_intensity": null, "raman_active": true, "kinetic_energy": "O 95%"}, {"frequency_cm-1": 305, "symmetry": "Tu", "relative_intensity": 100, "raman_active": false, "kinetic_energy": "Ti 58%, O 29%", "motion": "stretches Ti–O"}, {"frequency_cm-1": 322, "symmetry": "Ag", "relative_intensity": null, "raman_active": true, "kinetic_energy": "O 91%"}, {"frequency_cm-1": 336, "symmetry": "Eu", "relative_intensity": null, "raman_active": false, "kinetic_energy": "O 96%"}, {"frequency_cm-1": 338, "symmetry": "Tu", "relative_intensity": 0, "raman_active": false, "kinetic_energy": "O 63%, Ti 33%", "motion": "stretches Ti–O"}, {"frequency_cm-1": 341, "symmetry": "Tg", "relative_intensity": null, "raman_active": true, "kinetic_energy": "O 93%"}, {"frequency_cm-1": 358, "symmetry": "Eu", "relative_intensity": null, "raman_active": false, "kinetic_energy": "Ti 49%, O 45%", "motion": "stretches Ti–O"}, {"frequency_cm-1": 361, "symmetry": "Eg", "relative_intensity": null, "raman_active": true, "kinetic_energy": "O 98%"}, {"frequency_cm-1": 374, "symmetry": "Tu", "relative_intensity": 2, "raman_active": false, "kinetic_energy": "O 68%, Ti 24%"}, {"frequency_cm-1": 387, "symmetry": "Tg", "relative_intensity": null, "raman_active": true, "kinetic_energy": "O 92%"}, {"frequency_cm-1": 398, "symmetry": "Au", "relative_intensity": null, "raman_active": false, "kinetic_energy": "Ti 72%, Te 17%"}, {"frequency_cm-1": 414, "symmetry": "Tg", "relative_intensity": null, "raman_active": true, "kinetic_energy": "O 90%", "motion": "stretches Te–O"}, {"frequency_cm-1": 423, "symmetry": "Tu", "relative_intensity": 0, "raman_active": false, "kinetic_energy": "O 56%, Ti 29%, Te 15%"}, {"frequency_cm-1": 444, "symmetry": "Au", "relative_intensity": null, "raman_active": false, "kinetic_energy": "O 99%"}, {"frequency_cm-1": 470, "symmetry": "Tu", "relative_intensity": 3, "raman_active": false, "kinetic_energy": "O 94%"}, {"frequency_cm-1": 476, "symmetry": "Ag", "relative_intensity": null, "raman_active": true, "kinetic_energy": "O 100%"}, {"frequency_cm-1": 484, "symmetry": "Tg", "relative_intensity": null, "raman_active": true, "kinetic_energy": "O 98%"}, {"frequency_cm-1": 525, "symmetry": "Tg", "relative_intensity": null, "raman_active": true, "kinetic_energy": "O 95%", "motion": "stretches Te–O"}, {"frequency_cm-1": 529, "symmetry": "Tu", "relative_intensity": 0, "raman_active": false, "kinetic_energy": "O 93%", "motion": "stretches Te–O"}, {"frequency_cm-1": 535, "symmetry": "Eg", "relative_intensity": null, "raman_active": true, "kinetic_energy": "O 97%", "motion": "stretches Te–O"}, {"frequency_cm-1": 560, "symmetry": "Eu", "relative_intensity": null, "raman_active": false, "kinetic_energy": "O 91%", "motion": "stretches Te–O"}, {"frequency_cm-1": 609, "symmetry": "Tu", "relative_intensity": 43, "raman_active": false, "kinetic_energy": "O 90%", "motion": "stretches Te–O"}, {"frequency_cm-1": 657, "symmetry": "Tg", "relative_intensity": null, "raman_active": true, "kinetic_energy": "O 93%", "motion": "stretches Te–O"}, {"frequency_cm-1": 664, "symmetry": "Tu", "relative_intensity": 16, "raman_active": false, "kinetic_energy": "O 91%", "motion": "stretches Te–O"}, {"frequency_cm-1": 725, "symmetry": "Tg", "relative_intensity": null, "raman_active": true, "kinetic_energy": "O 94%", "motion": "stretches Te–O"}, {"frequency_cm-1": 749, "symmetry": "Eg", "relative_intensity": null, "raman_active": true, "kinetic_energy": "O 95%", "motion": "stretches Te–O"}, {"frequency_cm-1": 753, "symmetry": "Tu", "relative_intensity": 15, "raman_active": false, "kinetic_energy": "O 93%", "motion": "stretches Te–O and Ti–O"}, {"frequency_cm-1": 754, "symmetry": "Eu", "relative_intensity": null, "raman_active": false, "kinetic_energy": "O 94%", "motion": "stretches Te–O"}, {"frequency_cm-1": 755, "symmetry": "Au", "relative_intensity": null, "raman_active": false, "kinetic_energy": "O 92%", "motion": "stretches Te–O and Ti–O"}, {"frequency_cm-1": 851, "symmetry": "Ag", "relative_intensity": null, "raman_active": true, "kinetic_energy": "O 97%", "motion": "stretches Te–O and Ti–O"}, {"frequency_cm-1": 862, "symmetry": "Tg", "relative_intensity": null, "raman_active": true, "kinetic_energy": "O 95%", "motion": "stretches Te–O and Ti–O"}]}, "structure": {"cell": {"a": 11.061}, "sites": [["Ti", "8a", 0, 0, 0], ["Te", "24d", 0.2071, 0, 0.25], ["O", "16c", 0.1721, 0.1721, 0.1721], ["O", "48e", 0.061, 0.1334, 0.599]], "relaxed_in": "r²SCAN", "starting_structure": "a measured one from the Crystallography Open Database"}, "ground_state": {"method": "r²SCAN", "program": "dft", "energy_above_hull_meV_per_atom": 0, "magnetic_order": "none"}, "notes_on_the_results": {"notes": ["The Born charges, as means over directions and each element's atoms, are 6.72 for Ti, 4.57 for Te and −2.55 for O. A line's dipole needn't follow from the mean Born charges, since their principal values run from 3.19 to 6.61 for Te and from −4.70 to −1.04 for O. A flat surface's strongest phonon polariton, at which the permittivity is −1, lies at 787 cm⁻¹, and most of its motion is that of lines of higher frequency than the one at 305 cm⁻¹."]}, "run_times": {"this_property": ["r²SCAN DFPT Γ-point phonons, permittivity and Born charges with their ground state (48 atoms, 3×3×3 k-mesh, further k-points of its own for the field's response): 2.3 min on 16 vCPUs (AMD EPYC)."]}}